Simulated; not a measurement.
{"material": "PtTeS on PdSe₂", "family": "stacked monolayers of transition-metal dichalcogenides", "design": {"first": "PdSe2", "second": "PtTeS"}, "method": "VASP, version 6.6.1. Each free sheet is relaxed in r²SCAN+rVV10 within its structure type, after a rough relaxation in PBEsol. Its band edges against the vacuum are HSE06's, plus the shift that spin–orbit coupling gives them in r²SCAN. A common cell of the two, strained by up to about 3% and relaxed in r²SCAN+rVV10, gives the binding energy, the spacing, and the dipole that joining makes, which is added to the free sheets' offsets.", "check_against_measurements": {"summary": "Five measured barriers for electrons, all between dichalcogenides of Mo, W or Pt, were missed by 0.07 eV on average, and the difference between two that share a sheet by 0.13 eV, against 0.29 for predicting no change. Three are differences of excitons' energies that neglect their binding, so are probably too small (Baranowski 2017, Catanzaro 2023, Zhao 2024), one is converted from a valence offset (Li 2021, with Goryca 2019's gaps), and the only one from tunnelling spectra was missed by 0.26 eV (Zhang 2025). No polar sheet, no sheet of Zr, Hf or Pd, and no gap or binding energy was checked.", "properties": {"barrier for electrons": {"bar": "missed, with only five measured junctions and four independent changes, where it asks for six of each (their error in a change was 0.13 eV, against 0.29 for predicting none)", "least_change_taken_as_resolved": "0.3 eV"}}, "failed": {"barrier for holes": "an error in a change of 1.12 eV, against a bar of 0.35 and 1.07 for predicting no change, mostly through three doubtful measurements among nine"}}, "no_result": "The stack's relaxation did not settle.", "run_times": ["r²SCAN+rVV10 relaxation of a free sheet in VASP, on 6×6 k-points (6 atoms): 1,271 s on 16 vCPUs (Intel Xeon).", "r²SCAN and HSE06 bands of a free sheet in VASP, on 8×8 k-points (6 atoms): 266 s on 16 vCPUs (AMD EPYC).", "r²SCAN bands of a free sheet with spin–orbit coupling in VASP, on 16×16 k-points (6 atoms): 505 s on 16 vCPUs (AMD EPYC).", "r²SCAN+rVV10 relaxation of a free sheet in VASP, on 8×8 k-points (3 atoms): 341 s on 16 vCPUs (Intel Xeon).", "r²SCAN and HSE06 bands of a free sheet in VASP, on 12×12 k-points (3 atoms): 122 s on 16 vCPUs (AMD EPYC).", "r²SCAN bands of a free sheet with spin–orbit coupling in VASP, on 24×24 k-points (3 atoms): 206 s on 16 vCPUs (Intel Xeon).", "r²SCAN+rVV10 search for the stack's spacing in VASP, on 2×1 k-points (114 atoms): 16,881 s on 60 vCPUs (AMD EPYC).", "r²SCAN+rVV10 relaxation of the stack in VASP, on 2×1 k-points, 5 runs (114 atoms): 2,056 to 9,293 s each on 60 vCPUs (AMD EPYC)."]}